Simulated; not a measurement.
{"formula": "La3Pd7Ag2", "space_group": "R-3m", "property": "relaxed structure and formation energy", "method": {"name": "r²SCAN", "program": "dft", "known_error": "On alloys and other crystals with few anions or none in our tests, it missed measured formation enthalpies by 0.05 eV per atom and volumes by 1.5% on average. Its competing phases and elements may have used any of our builds. Put on one zero, their energies agreed within 0.13 meV per atom in nine of ten, but about one magnetic run in fifty ended in another state."}, "notes": ["A learned potential took the relaxation's first steps, and DFT finished it. No distortion of lower symmetry was looked for, except any that an order of spins or orbitals brings, so the crystal may be unstable against one.", "The hull is built from a list of measured and predicted phases of these elements, in the same method. Most of those were relaxed by a learned potential and then loosely by DFT, which in a few left the potential's cell as it was.", "In our tests the cohesive energies of 22 transition metals missed by 0.4 eV per atom on average, and a compound carries its elements' errors in proportion.", "The states at the Fermi level are averaged over about 0.1 eV.", "A label such as La1 counts that element's sites, in the structure's order.", "The formation energy is relative to double hcp La, fcc Pd (ferromagnetic in r²SCAN, unlike the real metal; the moments lower that metal by about 10 meV per Pd atom) and fcc Ag.", "Our list of phases has no other structure of this formula, so none was compared."], "structure": {"cell": {"a": 5.512, "c": 26.925}, "sites": [["La", "3a", 0, 0, 0], ["La", "6c", 0, 0, 0.1377], ["Pd", "3b", 0, 0, 0.5], ["Pd", "18h", 0.1652, 0.8348, 0.2487], ["Ag", "6c", 0, 0, 0.3335]], "relaxed_in": "r²SCAN", "before_relaxation": {"source": "a calculated one from the Alexandria database", "space_group": "R-3m", "cell": {"a": 5.556, "c": 27.111}, "sites": [["La", "3a", 0, 0, 0], ["La", "6c", 0, 0, 0.138], ["Pd", "3b", 0, 0, 0.5], ["Pd", "18h", 0.165, 0.835, 0.2484], ["Ag", "6c", 0, 0, 0.3336]]}}, "values": {"formation_energy_eV_per_atom": -0.669, "energy_above_hull_meV_per_atom": 37, "cohesive_energy_eV_per_atom": 4.52, "band_gap_eV": 0.0, "states_at_fermi_level_per_eV_per_atom": 0.48, "unenhanced_sommerfeld_coefficient_mJ_per_K2_per_mol_of_atoms": 1.13, "density_g_per_cm3": 9.68, "volume_Å3_per_atom": 19.68, "magnetic_order": "none", "dimensions_of_bonding": 3, "is_polar": false, "nearest_neighbours_Å": {"Pd–Pd": 2.73, "Pd–Ag": 2.78, "La–Pd": 3.1, "La–Ag": 3.18}, "neighbours": {"La1": "6 Ag at 3.18 Å, 12 Pd at 3.58 Å and 2 La at 3.71 Å", "La2": "12 Pd (6 at 3.10, 3 at 3.28 and 3 at 3.38 Å) and 4 La (3 at 3.54 and 1 at 3.71 Å)", "Pd1": "6 Pd at 2.73 Å and 6 La at 3.28 Å [icosahedron]", "Pd2": "5 Pd (3 at 2.73 and 2 at 2.78 Å), 2 Ag at 2.78 Å and 5 La (2 at 3.10, 1 at 3.38 and 2 at 3.58 Å) [icosahedron]", "Ag": "6 Pd at 2.78 Å, 3 La at 3.18 Å and 3 Ag at 3.18 Å"}, "lowest_mixture_of_other_formulas": [{"formula": "LaPd3", "space_group": "Pm-3m", "share_of_atoms": 0.667, "formation_energy_eV_per_atom": -0.82, "structure_is_from": "the Materials Project"}, {"formula": "LaPdAg", "space_group": "Pnma", "share_of_atoms": 0.25, "formation_energy_eV_per_atom": -0.636, "structure_is_by_analogy": true}, {"formula": "Ag", "share_of_atoms": 0.083}], "energy_above_that_mixture_meV_per_atom": 37}, "notes_on_the_results": {"notes": ["No lower state came from starting with parallel or opposed spins."]}, "run_times": {"relaxation_and_ground_state": ["The learned potential PET-MAD, first guess at the structure, which DFT may not use (12 atoms): 12 s on 4 vCPUs (Intel Xeon).", "r²SCAN single point, 9 runs (12 atoms): from 18 s (196 k-points, light settings) to 80 s (196 k-points, spin-polarised, light settings) on 4 vCPUs (Intel Xeon), summing to 6.0 min.", "r²SCAN single point, 3 runs (24 atoms, spin-polarised, light settings): from 18 s (98 k-points) to 90 s (100 k-points) on 16 vCPUs (Intel Xeon), summing to 2.3 min.", "r²SCAN relaxation (12 atoms, 196 k-points, 5 steps): 13 s on 16 vCPUs (Intel Xeon).", "r²SCAN single point with band energies (12 atoms, 196 k-points, bands at 98 k-points): 18 s on 16 vCPUs (Intel Xeon).", "Together these used 70 vCPU-minutes."]}}